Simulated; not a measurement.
{"material": "anatase TiO₂ with 4 interstitial H and 1 Ti vacancy in 16 formula units, in the lowest arrangement found, stress-free", "wanted": "its permittivity, soft modes and gap, as a capacitor's dielectric", "series": ["anatase TiO₂ with n times 4 interstitial H and 1 Ti vacancy, in the lowest arrangement found, stress-free: the share changes"], "method": "Plane-wave PAW DFT in VASP 6.6.1 (a patched build, r10), at 0 K and without spin, in a neutral periodic cell, Ti₁₅H₄O₃₂. It has a cutoff of 600 eV, mostly the GW potentials, a correction for Pulay stress, and 4 k-points, moved a quarter of a step off Γ. The learned potential PET-MAD relaxed a sample of 640 distinct arrangements of the added and missing atoms. It then searched for distortions from 222 shaken starts, and PBEsol relaxed its lowest 8 minima and went on from the lowest. The arrangements had two searches, of which the second and longer favoured symmetric ones, and replaced the first only if PBEsol put it 3 meV per formula unit lower. Each functional relaxed the atoms and the lattice itself, and went on downhill wherever a vibration at Γ was unstable, alone or with a strain, whose stiffness was taken from the learned potential. So only distortions with this cell's period were tried. Force constants are by central differences: along all 150 directions in PBEsol, and along the soft and polar ones (25 in r²SCAN+rVV10 and 26 in the LDA) in the others, with PBEsol's between the rest. Optical permittivities and Born charges are by perturbation theory, which VASP doesn't have for meta-GGAs. So each permittivity that is labelled r²SCAN+rVV10 has that functional's structure and forces, but PBEsol's optical part and Born charges on that structure. For fields of 1 MV/cm, the atoms are relaxed at fixed strain under the field's forces on their zero-field Born charges, with the symmetry that the field leaves. Gaps are on a finer mesh through Γ. A hybrid's is for the r²SCAN+rVV10 structure, as PBEsol's gap there plus the hybrid's change from it on a coarse mesh. The dielectric-dependent hybrid is PBE0 with its share of exact exchange set to 1 over PBEsol's mean optical permittivity there.", "definitions": "Permittivities are relative and at fixed strain, for one domain with classical ions at 0 K, and have no part from moving walls, hopping defects or carriers. a, b and c are the conventional axes of the ideal anatase structure, as this cell deforms them. Where it shears them, values along a, b and c are along the three perpendicular directions that lie nearest to them. A mean is a third of the trace. A numerical range is for every force constant being 0.1 eV/Å² stiffer or softer, and a permittivity is given as over a value where a direction that carries a dipole is too flat to resolve. The permittivity between two fields is the change in electric displacement over the change in field, each applied to the relaxed cell. An axis's soft mode is the lowest transverse vibration that gives at least a tenth of the ions' permittivity along it, or else the one that gives most. Where several give about a tenth, a slight change in the forces can change which that is. A negative frequency is an imaginary one. A polar distortion is one that allows a polarisation which the ions on their ideal sites wouldn't, and may be only a dopant's off-centring. Shifts are from the nearest ideal sites, less the anions' mean shift. Their polarisation has no part from the electrons, and includes that of the atoms that move around a dopant or vacancy, which isn't ferroelectricity. Space groups hold within 0.012 Å, and coordinations are Hoppe's effective ones. A cell's framework is the bonds of the cations on Ti's sites, up to 1.3 times each one's mean length. The cell counts as its phase while it keeps most of the ideal framework's bonds, gains few others, and keeps roughly its shape, so it may be tilted, distorted, or rebuilt around a dopant.", "known_errors": ["Against measurements, where the first method is judged by marks that were set beforehand. In these checks alone, a cell with any polar distortion counts as having a 1/ε of 0, since none of the measured crystals is ferroelectric.", "1/ε of rutile, anatase, SnO₂ and GeO₂ at room temperature, in r²SCAN+rVV10, PBEsol and the LDA: 7 values are off by a mean 27%, 31% and 21%, or with signs −23%, −31% and −19% (mark 20%). That misses.", "1/ε of rutile, titanates and BaZrO₃ under 50 K, in r²SCAN+rVV10, PBEsol and the LDA: 6 values are off by a mean 32%, 49% and 31%, or with signs −27%, −49% and −2.7% (mark 20%). That misses.", "1/ε between undoped oxides or their axes, in r²SCAN+rVV10, PBEsol and the LDA: 20 changes are off by 23%, 24% and 26% of their mean size (mark 50%); the sign is right in 20, 20 and 20 of 20 (mark 80%). That passes. Scored again afterwards, with each polar cell's own permittivity: 20 changes are off by 24%, 26% and 26% of their mean size; the sign is right in 20, 19 and 20 of 20.", "1/ε with doping or alloying, in rutile, perovskites and MgO, where Al in rutile has only a sign, in r²SCAN+rVV10, PBEsol and the LDA: 7 changes are off by 132%, 122% and 136% of their mean size (mark 50%); the sign is right in 8, 5 and 7 of 10 (mark 80%). That misses. Scored again afterwards, with each polar cell's own permittivity: 7 changes are off by 62%, 72% and 63% of their mean size; the sign is right in 8, 6 and 7 of 10.", "SrTiO₃'s permittivity between ±1 MV/cm at room temperature, from a fit that is probably extrapolated, and which of two directions in rutile a field lowers more, in r²SCAN+rVV10, PBEsol and the LDA: 1 value is off by 39%, 54% and 17%, or with signs 39%, 54% and 17% (mark 30%); the sign is right in 1, 1 and 1 of 1 (mark 100%). That misses.", "Undoped oxides' soft modes at room temperature, in r²SCAN+rVV10, PBEsol and the LDA: 11 values are off by a mean 17%, 27% and 15%, or with signs −14%, −27% and −9% (mark 15%). That misses.", "Undoped oxides' lattice constants at room temperature, in r²SCAN+rVV10, PBEsol and the LDA: 12 values are off by a mean 0.2%, 0.3% and 1.2%, or with signs −0.2%, −0.3% and −1.2% (mark 0.5%). That passes.", "Undoped oxides' optical permittivity, which for the first method is PBEsol's on its structure, in r²SCAN+rVV10, PBEsol and the LDA: 7 values are off by a mean 15%, 16% and 15%, or with signs 15%, 16% and 15% (mark 10%). That misses.", "Undoped oxides' gaps, mostly optical ones, in HSE06, the dielectric-dependent hybrid, r²SCAN+rVV10, PBEsol and the LDA: 18 values are off by a mean 8%, 6%, 29%, 42% and 40%, or with signs −2.6%, 3.0%, −29%, −42% and −40% (mark 10%); 11 changes are off by 38%, 20%, 38%, 48% and 43% of their mean size (mark 50%); the sign is right in 10, 11, 10, 9 and 10 of 11 (mark 80%). That passes.", "A ferroelectric cell's permittivity is that of one frozen domain. So a dopant or strain that makes it more polar can lower it here, and yet raise it at room temperature, by bringing the Curie point nearer. No such permittivity has a check against measurements.", "A finer k-mesh moved a soft mode's force constant by up to 0.1 eV/Å² in rutile, anatase and SrTiO₃, which is about 3% of a permittivity of 100, and 30% of one of 1,000. Equivalent axes can differ by as much. Four cases were repeated whole on finer meshes, which moved their gaps by under 1%.", "In the first 63 repeats in Quantum ESPRESSO, with other potentials, PBEsol's 1/ε differed by a median 3%. Soft crystals differed more: KTaO₃'s permittivity was about 330 here and 2,500 there, and BaO's 109 and 75.", "A doped cell is one arrangement, and not an average over them. So the arrangement, and the cell's shape, can decide the sign of a change, and of a trend with the share.", "The learned potential slightly favours polar forms. Of the first 135 cells that were searched again from another seed, two ended lower, by 1 and 4 meV per formula unit. "], "static_permittivity_along_a_b_c": {"r²SCAN+rVV10": [60.6, 60.6, 24.1], "PBEsol": [65.6, 65.6, 25.8], "LDA": [51.8, 51.8, 24.4]}, "mean_static_permittivity": {"r²SCAN+rVV10": 48.4, "PBEsol": 52.3, "LDA": 42.7}, "optical_permittivity_along_a_b_c": {"PBEsol on the r²SCAN+rVV10 structure": [6.59, 6.59, 5.77], "PBEsol": [6.59, 6.59, 5.77], "LDA": [6.65, 6.65, 5.79]}, "along b (the most polarisable axis in PBEsol)": {"static_permittivity's_numerical_range": {"r²SCAN+rVV10": [59.1, 62.3], "PBEsol": [63.8, 67.6], "LDA": [51.0, 52.8]}, "permittivity_between_fields_of_±1_MV_per_cm": {"r²SCAN+rVV10": 59.5, "PBEsol": 63.3, "LDA": 51.6}, "polarisation_gained_in_each_field_uC_per_cm2": {"r²SCAN+rVV10": [5.18, 5.18], "PBEsol": [5.52, 5.52], "LDA": [4.48, 4.48]}, "energy_stored_in_each_field_J_per_cm3": {"r²SCAN+rVV10": [2.56, 2.56], "PBEsol": [2.71, 2.71], "LDA": [2.23, 2.23]}}, "soft_mode_along_a_b_c_per_cm": {"r²SCAN+rVV10": [232, 232, 338], "PBEsol": [224, 224, 246], "LDA": [231, 231, 256]}, "its_share_of_the_ions'_permittivity": {"r²SCAN+rVV10": [0.17, 0.17, 0.66], "PBEsol": [0.22, 0.22, 0.11], "LDA": [0.22, 0.22, 0.12]}, "the_cell's_lowest_and_highest_optical_vibration_per_cm": {"PBEsol": [70, 2974]}, "gap_eV": {"r²SCAN+rVV10": 2.49, "PBEsol": 2.11, "LDA": 2.08, "HSE06": 3.63, "dielectric-dependent hybrid": 3.52}, "dielectric-dependent_hybrid's_share_of_exact_exchange": 0.158, "space_group": {"r²SCAN+rVV10": "P-4", "PBEsol": "P-4", "LDA": "P-4"}, "a_b_c_A": {"r²SCAN+rVV10": [3.773, 3.773, 9.562], "PBEsol": [3.765, 3.765, 9.601], "LDA": [3.734, 3.734, 9.503]}, "angles_deg": {"r²SCAN+rVV10": [90.0, 90.0, 90.0], "PBEsol": [90.0, 90.0, 90.0], "LDA": [90.0, 90.0, 90.0]}, "volume_per_formula_unit_A3": {"r²SCAN+rVV10": 34.03, "PBEsol": 34.02, "LDA": 33.13}, "mean_polar_shift_of_Ti_along_a_b_c_A": {"r²SCAN+rVV10": [0.0, 0.0, 0.0], "PBEsol": [0.0, 0.0, 0.0], "LDA": [0.0, 0.0, 0.0]}, "what_explains_them_in_r²SCAN+rVV10": {"by_element": {"Ti": {"mean_bond_A": 1.943, "shortest_bond_A": 1.815, "coordination": 5.9, "largest_shift_A": 0.1, "mean_PBEsol_born_charge_along_a_b_c_e": [6.5, 6.5, 5.44]}, "O": {"largest_shift_A": 0.27, "mean_PBEsol_born_charge_along_a_b_c_e": [-3.16, -3.16, -2.62]}, "H": {"mean_bond_A": 0.993, "shortest_bond_A": 0.993, "coordination": 1.0, "largest_shift_A": 0.79, "mean_PBEsol_born_charge_along_a_b_c_e": [0.92, 0.92, 0.55]}}, "framework's_bonds": {"ideal": 90, "lost": 0, "new": 0}, "valence_edge": {"over_the_mean_potential_at_the_oxygen_cores_eV": 122.43, "elements'_shares": {"O": 0.96}}, "conduction_edge": {"over_the_mean_potential_at_the_oxygen_cores_eV": 124.92, "elements'_shares": {"Ti": 0.97}}}, "changes": {"from": "anatase TiO₂, stress-free", "1000 over the mean static permittivity": {"r²SCAN+rVV10": -0.3, "PBEsol": -0.2, "LDA": 1.0, "methods_agree_on_the_sign": "too close to tell"}, "the permittivity between fields of ±1 MV/cm along the most polarisable axis": {"r²SCAN+rVV10": 2.2, "PBEsol": 0.7, "LDA": -1.5, "methods_agree_on_the_sign": "too close to tell"}, "the gap, in eV": {"r²SCAN+rVV10": -0.06, "PBEsol": -0.03, "LDA": -0.03, "HSE06": -0.06, "dielectric-dependent hybrid": 0.02, "methods_agree_on_the_sign": "too close to tell"}}, "r²SCAN+rVV10_structure": {"cell_A": [[7.547, 0.0, 0.0], [0.0, 7.547, 0.0], [0.0, 0.0, 9.562]], "fractional_positions": {"Ti": "0.0107 0.0003 0.0054; 0.2503 0.2393 0.4946; 0.9985 0.2512 0.2500; 0.0009 0.5004 0.0001; 0.2497 0.7607 0.4946; 0.9988 0.7485 0.2500; 0.2500 0.5000 0.7459; 0.4893 0.9997 0.0054; 0.7504 0.2491 0.4999; 0.5012 0.2515 0.2500; 0.7500 0.0000 0.7541; 0.4991 0.4996 0.0001; 0.7496 0.7509 0.4999; 0.5015 0.7488 0.2500; 0.7500 0.5000 0.7500", "O": "0.9961 0.0000 0.2105; 0.2479 0.2407 0.7113; 0.9991 0.2542 0.4572; 0.2500 0.0000 0.9866; 0.2500 0.0000 0.5134; 0.9956 0.2506 0.0420; 0.2500 0.2539 0.2895; 0.0093 0.9979 0.7887; 0.9981 0.4998 0.2070; 0.2521 0.7593 0.7113; 0.9994 0.7456 0.4580; 0.2500 0.5000 0.9591; 0.2500 0.5000 0.5497; 0.9958 0.7491 0.0428; 0.2500 0.7461 0.2895; 0.0020 0.5010 0.7904; 0.5039 0.0000 0.2105; 0.7510 0.2480 0.7096; 0.5006 0.2544 0.4580; 0.7500 0.0000 0.9503; 0.7500 0.0000 0.5409; 0.5042 0.2509 0.0428; 0.7498 0.2519 0.2930; 0.4907 0.0021 0.7887; 0.5019 0.5002 0.2070; 0.7490 0.7520 0.7096; 0.5009 0.7458 0.4572; 0.7500 0.5000 0.9553; 0.7500 0.5000 0.5447; 0.5044 0.7494 0.0420; 0.7502 0.7481 0.2930; 0.4980 0.4990 0.7904", "H": "0.1518 0.1632 0.7471; 0.0868 0.9018 0.7529; 0.3482 0.8368 0.7471; 0.4132 0.0982 0.7529"}}, "run_times": ["a search with the learned potential PET-MAD (51 atoms): 475 s on 16 vCPUs (Intel Xeon).", "a search with the learned potential PET-MAD (51 atoms): 1,078 s on 32 vCPUs (Intel Xeon).", "PBEsol relaxation in VASP, 9 runs (51 atoms): 209 to 618 s each on 32 vCPUs (AMD EPYC, Intel Xeon).", "PBEsol forces on displaced atoms in VASP, 4 runs (51 atoms): 1,181 to 1,902 s each on 32 vCPUs (AMD EPYC, Intel Xeon).", "r²SCAN+rVV10 relaxation in VASP, 2 runs (51 atoms): 802 to 1,331 s each on 32 vCPUs (AMD EPYC, Intel Xeon).", "PBEsol permittivity and Born charges by perturbation theory in VASP, 2 runs (51 atoms): 2,276 to 2,626 s each on 32 vCPUs (Intel Xeon).", "r²SCAN+rVV10 forces on displaced atoms in VASP, 4 runs (51 atoms): 910 to 1,664 s each on 32 vCPUs (AMD EPYC).", "r²SCAN+rVV10 relaxation under constant forces in VASP (51 atoms): 1,310 s on 32 vCPUs (AMD EPYC).", "r²SCAN+rVV10 levels on a fine mesh in VASP (51 atoms): 1,595 s on 32 vCPUs (AMD EPYC).", "PBEsol relaxation under constant forces in VASP (51 atoms): 380 s on 32 vCPUs (AMD EPYC).", "PBEsol levels on a fine mesh in VASP, 2 runs (51 atoms): 730 to 1,196 s each on 32 vCPUs (AMD EPYC).", "LDA relaxation in VASP (51 atoms): 434 s on 32 vCPUs (Intel Xeon).", "LDA forces on displaced atoms in VASP, 2 runs (51 atoms): 219 to 1,489 s each on 32 vCPUs (AMD EPYC, Intel Xeon).", "LDA permittivity and Born charges by perturbation theory in VASP (51 atoms): 2,597 s on 32 vCPUs (AMD EPYC).", "LDA relaxation under constant forces in VASP (51 atoms): 367 s on 32 vCPUs (AMD EPYC).", "LDA levels on a fine mesh in VASP (51 atoms): 977 s on 32 vCPUs (AMD EPYC).", "HSE06 single point in VASP (51 atoms): 1,712 s on 32 vCPUs (AMD EPYC).", "dielectric-dependent hybrid single point in VASP (51 atoms): 1,069 s on 32 vCPUs (AMD EPYC)."]}